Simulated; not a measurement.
{"formula": "Ni7Pd2As2", "space_group": "P-1", "property": "magnetic ground state among collinear orders", "method": {"name": "r²SCAN", "program": "dft", "known_error": "On metals of V to Ni other than oxides and halides in our tests, it told rightly whether a magnet has a net moment or is an antiferromagnet in 82 of 96, made strong magnets' net moments 14% too large on average, and gave moments to 13 of 22 that have no magnetic order. Its competing phases and elements may have used any of our builds. Put on one zero, their energies agreed within 0.13 meV per atom in nine of ten, but about one magnetic run in fifty ended in another state."}, "notes": ["The moments are spins alone, and a site's is that within a sphere whose radius is about 0.4 of its atom's shortest bond.", "A label such as Ni1 counts that element's sites, in the structure's order.", "Plain r²SCAN's moments in the antiferromagnetic metals that we tested were about right where the measured ones are large, but 1 to 2 μB too high where those are about 2 μB or less. Plain r²SCAN also gives moments, small or large, to many metals that have no magnetic order."], "caution": "Some of these results are doubtful; see the notes after them.", "values": {"magnetic_order": "antiferromagnetic", "kind_of_order_is_decided_in_this_method": true, "net_moment_μB_per_formula_unit": 0.0, "site_moments_μB": {"Ni1": [0.23, -0.23], "Ni2": [0.75, -0.75], "Ni3": [0.16, -0.16], "Ni4": [0.06, -0.06], "Pd": [0.09, -0.09]}, "list_of_orders": [{"order": "the ground state's order (spins opposed in none of the Ni2–Ni2 pairs at 2.42 Å, all of the Ni3–Ni3 pairs at 2.48 Å, none of the Ni2–Ni2 pairs at 3.44 Å, all at 4.29 Å, none at 5.56 Å and all at 5.58 Å)", "energy_meV_per_magnetic_atom": -2.1}, {"order": "parallel spins", "energy_meV_per_magnetic_atom": 0}, {"order": "spins opposed in none of the Ni2–Ni2 pairs at 2.42 Å, none at 3.44 Å, all at 4.29 Å, all at 5.56 Å and none at 5.58 Å (0.8 μB on only 2/5 of the Ni)", "energy_meV_per_magnetic_atom": 5.6}, {"order": "spins opposed in all of the Ni2–Ni2 pairs at 2.42 Å, all at 3.44 Å, none at 4.29 Å, none at 5.56 Å and all at 5.58 Å (0.3 to 0.6 μB on only 3/5 of the Ni)", "energy_meV_per_magnetic_atom": 51}]}, "structure": {"cell": {"a": 4.456, "b": 4.778, "c": 6.668, "alpha": 78.23, "beta": 75.14, "gamma": 84.35}, "sites": [["Ni", "1a", 0, 0, 0], ["Ni", "2i", 0.1487, 0.8392, 0.6123], ["Ni", "2i", 0.2869, 0.3429, 0.517], ["Ni", "2i", 0.3034, 0.469, 0.89], ["Pd", "2i", 0.4279, 0.026, 0.2195], ["As", "2i", 0.1527, 0.5948, 0.2182]], "relaxed_in": "r²SCAN", "starting_structure": "a calculated one from the Alexandria database"}, "ground_state": {"method": "r²SCAN", "program": "dft", "energy_above_hull_meV_per_atom": 115}, "notes_on_the_results": {"notes": ["By their coarse meshes of k-points, the list's energies can be several meV off.", "Spins are parallel out to 3.47 Å, and opposed in all of the Ni2–Ni2 pairs at 4.28 Å and in none at 4.46 Å. That leaves out the Ni atoms with smaller moments. The spins form alternating (012) layers, 2.9 Å apart.", "This is the lowest state found from 18 collinear starts. The list's distances and energies, per magnetic atom, are from rougher runs with fewer k-points, on the structure relaxed from parallel spins. With the two compared states relaxed and with the full k-points, this state lies 4.6 meV per magnetic atom below parallel spins. The list leaves out further states, from +8.3 up. The atoms that count as magnetic here are 2/7 of the Ni."]}}